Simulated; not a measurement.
{"reaction": "[Hf(C₂H₃O₂)(OH)₃(H₂O)₃] + C₂H₄O₂ ⇌ [Hf(C₂H₃O₂)₂(OH)₂(H₂O)₂] + 2 H₂O", "what": "Exchange of hydroxide, oxide or water for C₂H₄O₂, to give Hf(IV) with 2 × acetate, at a net charge of 0", "ligand": {"name": "acetate", "as_a_neutral_molecule": "C₂H₄O₂", "SMILES_without_its_movable_protons,_and_with_its_donors_numbered": "[O-:1]C(C)=[O:2]"}, "about": "An equilibrium in water at 25 °C and infinite dilution, of the sort that decides what wet etches, cleans and polishes dissolve and keep in solution. A complex here has one central atom, and is given in its lowest form found, with whatever number of bound waters that has. Ions and ligands are crossed to fill series, so many of these species would really precipitate, polymerise or react further, or form too slowly to be seen, and none of that is considered.", "series": ["Exchange of hydroxide, oxide or water for C₂H₄O₂, to give M(IV) with 2 × acetate, at a net charge of 0", "Exchange of hydroxide, oxide or water for L, with a charge of 0, to give Hf(IV) with 2 × L, at a net charge of 0", "Exchange of hydroxide, oxide or water for C₂H₄O₂, to give Hf(IV) with n × acetate, at a net charge of 0", "Exchange of hydroxide, oxide or water for C₂H₄O₂, to give Hf(IV) with 2 × acetate, at a net charge of q"], "method": {"solvent": "There are two models of the water, both inside a continuum. The fuller one gives each solute 12 explicit outer waters, beyond any that are bound to its centre. The other has no outer waters. The continuum has no hydrogen bonds, and hydrates small or highly charged ions too weakly, so without outer waters a reaction that neutralises charge is often too favourable by many powers of ten.", "structures": "The learned potential OrbMol-v2, with a cheap continuum and corrections from DFT, searched the number of bound waters, the donors, the protons' places, the shape and the conformation. The lowest forms were then relaxed in B3LYP-D4 by PySCF, in C-PCM water with SMD's radii, with def2-SVP on H to F, def2-TZVP on heavier atoms (less the main groups' f functions), and diffuse functions on N, chalcogens and halogens. They were ranked by their free energy in ωB97M-V, the main method, less 8 kJ/mol for each bound water, which is our estimate of its gain from outer waters. The lowest was given outer waters, as were any close second and any likely form with one or two more bound waters, which may last only among outer ones. The lowest of those was then taken, by that method and the potential's vibrations, or by DFT's own where those were in doubt. It's used in every method. The model with no outer waters uses the form from which that cluster was begun, which needn't be its own lowest. Except under its clusters, a species is described below as it is with no outer waters.", "outer_waters": "The learned potential searched about 250 arrangements of the outer waters on that form, and B3LYP-D4 relaxed the whole of the likeliest cluster in which the solute keeps its protons and ligands. Its vibrations are from one-sided differences of DFT's forces, less the potential's estimate of their anharmonic error. A solute X has the chemical potential of X(H₂O)₁₂, less that of (H₂O)₁₂ at a twelfth of the liquid's concentration. One minimum so stands for the liquid's many arrangements. Bound waters may come off as it relaxes, which leaves more than 12 outer ones, and those further ones are subtracted at water's own chemical potential. The solute's conformation isn't searched again among the waters, so it may keep an inner hydrogen bond that they would really open. A free ligand, or an ion with only water's ligands, usually has the mean of two or three independent searches. Any CCSD(T) value with outer waters is ωB97M-V's, plus what CCSD(T) changes in the reaction without them, in which each proton is for this counted as H₃O⁺ less H₂O. There is none if a species has another form among the waters.", "free_energies": "All methods share the terms for nuclear motion: a rigid rotor with B3LYP-D4's unscaled harmonic vibrations, from differences of its forces, with Grimme's free-rotor entropy for modes under about 100 cm⁻¹. Small imaginary wavenumbers, which waters' nearly free turns often give, count as real. The terms include the spin's multiplicity and the symmetry number, which for a complex and its clusters is that of its donors on the nearest ideal polyhedron, halved if it's chiral and its ligand isn't. A linear complex has the whole molecule's, if that is larger. Other forms, conformers and orbital degeneracy aren't counted. Solutes are at 1 mol/L, and water is the pure liquid.", "stand_ins": "So it searched again, with a closed-shell element standing in for the centre, for the outer waters of [Hf(C₂H₃O₂)(OH)₃(H₂O)₂], and for the outer waters of [Hf(C₂H₃O₂)₂(OH)₂(H₂O)₂]. DFT relaxed both results with the real element, and the second was taken if it was clearly lower or a new form.", "energies": "Final energies are single points by PySCF, in the def2-TZVPD basis with density fitting, in SMD's continuum of water at 25 °C, with SMD18's radii for Br and I and at least 2 Å for each metal. Elements past Kr have def2's scalar-relativistic core potentials, and there is no other relativity, no spin–orbit coupling and no counterpoise correction. The second continuum is C-PCM, with 1.2 times the van der Waals radii (1.32 Å for H, and at least 2.4 Å for metals) and no surface tensions. The values in a vacuum are on the same structures. There most ions with two or more negative charges don't bind their last electrons, which only the basis holds in. CCSD(T) is a composite estimate of its basis limit in a vacuum, with ωB97M-V's solvation energy added: Hartree–Fock in quadruple zeta, MP2's correlation extrapolated from triple and quadruple zeta (both by PySCF), and Psi4's DLPNO-CCSD(T) less its local MP2 in triple zeta, with its normal cut-offs, but for a tight one on pairs and looser ones on triples. The bases are jun-cc-pV(n+d)Z for H, B to F and Al to Cl, cc-pwCVnZ for the d block, and aug-cc-pwCVnZ less its highest diffuse shell for the heavier p block, with core potentials from Cu on. The d block's outer cores and the heavier p block's d shells are correlated, and other cores are frozen. On 14 small reactions of ours, the local approximation was 0.014 eV (0.6% of their mean size) from canonical CCSD(T) on average, and at most 0.04 eV (3%), and bound every complex a little too weakly.", "water": "With outer waters, a water molecule's chemical potential is the step from (H₂O)₁₂ to (H₂O)₁₃, by the means of about 16 searches of each. Without them, it's that of one molecule in the continuum, at 55.34 mol/L.", "properties": "Charges, spins and Wiberg's bond orders are of ωB97M-V's orbitals in SMD, in intrinsic atomic orbitals that are built on the free atoms' Hartree–Fock orbitals. The frontier levels are that calculation's too, where the lowest empty one is often a diffuse state, and the dipole is about the centre of mass.", "tests": "Of 464 species that were searched again with twice the starts, 13 came out over 14 kJ/mol lower with outer waters, which is 2.5 powers of ten in a constant, and 13 as much higher. The largest fall was 25 kJ/mol. Of 925 searches of outer waters on ions that had several, 1 ended over 25 kJ/mol above their middle one, or the lower of two. Such a stray is left out, but wouldn't be noticed in a complex with a ligand, which nearly always has only one. In 189 reactions with no outer waters, ωB97M-V/def2-QZVPPD was 2.9 kJ/mol from the main method on average (4.2% of their free energies' mean size). In 189 reactions with no outer waters, ωB97M-V by Psi4 was 0.9 kJ/mol from the main method on average (1.3% of their free energies' mean size).", "runs": "The runs below include those on rival forms, whose warnings needn't apply to the forms that are used."}, "results": [{"model": "with 12 outer waters", "equation": "[Hf(C₂H₃O₂)(OH)₃(H₂O)₃] + C₂H₄O₂ ⇌ [Hf(C₂H₃O₂)₂(OH)₂(H₂O)₂] + 2 H₂O", "known_error": "We found too few measured constants of this sort to check it. As a rough guide, this is the check of our binding constants. Against 553 binding constants that were measured, or follow from measured constants, ωB97M-V's values with 12 outer waters were 2.5 powers of ten off on average (50% of their mean size), with a mean error of +1.8.", "scatter": "Independent searches of one solute's outer waters scatter by about 6 kJ/mol, which here is a standard deviation of about 1.5 in the value.", "log₁₀ K of exchange": {"ωB97M-V": 3.5, "PBE0-D3(BJ)": 3.9, "r²SCAN-D4": 2.6}, "agreement": "The 3 methods agree in sign, and span 1.3, or 37% of ωB97M-V's value. They share the structures and the model of the water, whose errors aren't in that spread."}, {"model": "with no outer waters", "equation": "[Hf(C₂H₃O₂)(OH)₃(H₂O)₂] + C₂H₄O₂ ⇌ [Hf(C₂H₃O₂)₂(OH)₂(H₂O)₂] + H₂O", "known_error": "We found too few measured constants of this sort to check it. As a rough guide, this is the check of our binding constants. Against 553 binding constants that were measured, or follow from measured constants, ωB97M-V's values with no outer waters were 9.3 powers of ten off on average (185% of their mean size), with a mean error of +9.3.", "log₁₀ K of exchange": {"ωB97M-V": 2.7, "PBE0-D3(BJ)": 1.7, "r²SCAN-D4": 2.6, "LC-ωPBE-D3(BJ)": 2.3, "CCSD(T)": 2.5}, "agreement": "The 5 methods agree in sign, and span 1.0, or 37% of ωB97M-V's value. They share the structures and the model of the water, whose errors aren't in that spread.", "in_another_continuum": {"ωB97M-V in C-PCM": 3.1}}], "free_energy's_parts_kJ_per_mol": {"ωB97M-V energy in a vacuum": -76.1, "ωB97M-V SMD solvation": 33.1, "B3LYP-D4 nuclear motion, with spin and symmetry": 27.3, "total with no outer waters": -15.7, "ωB97M-V change to the model with outer waters": -4.5, "total with 12 outer waters": -20.2}, "species": [{"species": "[Hf(C₂H₃O₂)(OH)₃(H₂O)₂]", "spin": "singlet", "coordination_number": 6, "shape": "distorted octahedral", "opposite_each_other": ["H₂O and OH", "H₂O and OH", "OH and carboxyl O of C₂H₃O₂"], "bonds_to_the_centre": [{"donor": "carboxyl O of C₂H₃O₂", "B3LYP-D4_lengths_Å": [2.156], "ωB97M-V_bond_orders": [0.49]}, {"donor": "OH", "B3LYP-D4_lengths_Å": [2.003, 2.01, 2.012], "ωB97M-V_bond_orders": [0.86, 0.83, 0.84]}, {"donor": "H₂O", "B3LYP-D4_lengths_Å": [2.292, 2.351], "ωB97M-V_bond_orders": [0.33, 0.28]}], "ωB97M-V_charges_e": {"Hf": 1.72, "C₂H₃O₂": -0.57, "OH, on average": -0.48, "H₂O, on average": 0.14}, "most_positive_proton": {"on": "O", "ωB97M-V_charge_e": 0.438, "B3LYP-D4_bond_length_Å": 0.971}, "ωB97M-V_levels_eV": {"highest filled": -10.519, "lowest empty": 0.649}, "ωB97M-V_dipole_D": 10.49, "ωB97M-V_SMD_solvation_energy_kJ_per_mol": -161.6, "CCSD_T1_diagnostic": 0.0153, "B3LYP-D4_zero_point_energy_kJ_per_mol": 353.9, "symmetry_number": 1, "searched": {"relaxations by the learned potential": 528, "constitutions ranked by DFT": 51, "forms that DFT began to relax": 13}, "other_forms": [{"form": "[Hf(C₂H₃O₂)(OH)₃(H₂O)₂]", "spin": "singlet", "shape": "pentagonal bipyramidal", "donors": {"carboxyl O of C₂H₃O₂": 2, "H₂O": 2, "OH": 3}, "free_energy_above_it_with_no_outer_waters_kJ_per_mol": {"ωB97M-V": 6.2, "PBE0-D3(BJ)": 15.3, "r²SCAN-D4": 8.9, "LC-ωPBE-D3(BJ)": 11.0}}, {"form": "[Hf(C₂H₃O₂)(OH)₃(H₂O)]", "spin": "singlet", "shape": "octahedral", "donors": {"carboxyl O of C₂H₃O₂": 2, "OH": 3, "H₂O": 1}, "free_energy_above_it_with_no_outer_waters_kJ_per_mol": {"ωB97M-V": 1.5, "PBE0-D3(BJ)": 4.0, "r²SCAN-D4": 5.5, "LC-ωPBE-D3(BJ)": 0.8}}], "forms_compared_with_outer_waters": {"about": "Each is from its own search, and as DFT left it. Their free energies are by ωB97M-V and the learned potential's vibrations, and are unsure by about 10 kJ/mol. ", "forms": [{"form": "[Hf(C₂H₃O₂)(OH)₃(H₂O)₃]", "spin": "singlet", "shape": "capped octahedral", "donors": {"carboxyl O of C₂H₃O₂": 1, "OH": 3, "H₂O": 3}, "free_energy_kJ_per_mol": 0}, {"form": "[Hf(C₂H₃O₂)(OH)₃(H₂O)₂]", "spin": "singlet", "shape": "pentagonal bipyramidal", "donors": {"carboxyl O of C₂H₃O₂": 2, "H₂O": 2, "OH": 3}, "free_energy_kJ_per_mol": 2}, {"form": "[Hf(C₂H₃O₂)(OH)₃(H₂O)₂]", "spin": "singlet", "shape": "octahedral", "donors": {"carboxyl O of C₂H₃O₂": 1, "OH": 3, "H₂O": 2}, "free_energy_kJ_per_mol": 11}]}, "its_clusters_with_outer_waters": [{"its_form_in_this_cluster": {"form": "[Hf(C₂H₃O₂)(OH)₃(H₂O)₃]", "spin": "singlet", "shape": "capped octahedral", "donors": {"carboxyl O of C₂H₃O₂": 1, "OH": 3, "H₂O": 3}}, "hydrogen_bonds_given_to_the_outer_waters": 6, "hydrogen_bonds_taken_from_them": 7, "ωB97M-V_charge_on_them_e": -0.11, "B3LYP-D4_bonds_to_the_centre_Å": {"carboxyl O of C₂H₃O₂": [2.277], "OH": [2.054, 2.069, 2.101], "H₂O": [2.261, 2.27, 2.285]}, "ωB97M-V_chemical_potential_less_that_with_no_outer_waters_kJ_per_mol": -13.2}]}, {"species": "C₂H₄O₂", "spin": "singlet", "the_ligands'_movable_protons_are_on": {"carboxyl O": 1}, "most_positive_proton": {"on": "O", "ωB97M-V_charge_e": 0.427, "B3LYP-D4_bond_length_Å": 0.976}, "ωB97M-V_most_negative_donor's_charge_e": -0.61, "ωB97M-V_levels_eV": {"highest filled": -10.77, "lowest empty": 0.988}, "ωB97M-V_dipole_D": 2.73, "ωB97M-V_SMD_solvation_energy_kJ_per_mol": -27.4, "CCSD_T1_diagnostic": 0.0145, "B3LYP-D4_zero_point_energy_kJ_per_mol": 159.4, "symmetry_number": 1, "searched": {"relaxations by the learned potential": 132, "constitutions ranked by DFT": 1, "forms that DFT began to relax": 3}, "its_clusters_with_outer_waters": [{"hydrogen_bonds_given_to_the_outer_waters": 1, "hydrogen_bonds_taken_from_them": 2, "ωB97M-V_charge_on_them_e": 0.03, "ωB97M-V_chemical_potential_less_that_with_no_outer_waters_kJ_per_mol": 9.3}, {"hydrogen_bonds_given_to_the_outer_waters": 1, "hydrogen_bonds_taken_from_them": 3, "ωB97M-V_charge_on_them_e": -0.03, "ωB97M-V_chemical_potential_less_that_with_no_outer_waters_kJ_per_mol": 13.1}, {"hydrogen_bonds_given_to_the_outer_waters": 1, "hydrogen_bonds_taken_from_them": 2, "ωB97M-V_charge_on_them_e": 0.03, "ωB97M-V_chemical_potential_less_that_with_no_outer_waters_kJ_per_mol": 9.5}]}, {"species": "[Hf(C₂H₃O₂)₂(OH)₂(H₂O)₂]", "spin": "singlet", "coordination_number": 7, "shape": "pentagonal bipyramidal", "opposite_each_other": ["H₂O and OH", "H₂O and carboxyl O of C₂H₃O₂"], "bonds_to_the_centre": [{"donor": "carboxyl O of C₂H₃O₂", "B3LYP-D4_lengths_Å": [2.185, 2.268, 2.291], "ωB97M-V_bond_orders": [0.46, 0.37, 0.35]}, {"donor": "OH", "B3LYP-D4_lengths_Å": [1.994, 2.032], "ωB97M-V_bond_orders": [0.88, 0.79]}, {"donor": "H₂O", "B3LYP-D4_lengths_Å": [2.262, 2.291], "ωB97M-V_bond_orders": [0.35, 0.35]}], "ωB97M-V_charges_e": {"Hf": 1.73, "C₂H₃O₂, on average": -0.54, "H₂O, on average": 0.15, "OH, on average": -0.47}, "most_positive_proton": {"on": "O", "ωB97M-V_charge_e": 0.44, "B3LYP-D4_bond_length_Å": 0.971}, "ωB97M-V_levels_eV": {"highest filled": -10.516, "lowest empty": 0.699}, "ωB97M-V_dipole_D": 4.49, "ωB97M-V_SMD_solvation_energy_kJ_per_mol": -125.1, "CCSD_T1_diagnostic": 0.0156, "B3LYP-D4_zero_point_energy_kJ_per_mol": 459.4, "symmetry_number": 0.5, "searched": {"relaxations by the learned potential": 220, "constitutions ranked by DFT": 32, "forms that DFT began to relax": 9}, "other_forms": [{"form": "[Hf(C₂H₃O₂)₂(OH)₂(H₂O)₂]", "spin": "singlet", "shape": "octahedral", "donors": {"carboxyl O of C₂H₃O₂": 2, "OH": 2, "H₂O": 2}, "free_energy_above_it_with_no_outer_waters_kJ_per_mol": {"ωB97M-V": -0.2, "PBE0-D3(BJ)": -9.5, "r²SCAN-D4": -3.6, "LC-ωPBE-D3(BJ)": -4.7}}, {"form": "[Hf(C₂H₃O₂)₂(OH)₂(H₂O)]", "spin": "singlet", "shape": "pentagonal bipyramidal", "donors": {"carboxyl O of C₂H₃O₂": 4, "H₂O": 1, "OH": 2}, "free_energy_above_it_with_no_outer_waters_kJ_per_mol": {"ωB97M-V": 2.1, "PBE0-D3(BJ)": 4.3, "r²SCAN-D4": 5.8, "LC-ωPBE-D3(BJ)": 1.7}}], "B3LYP-D4_harmonic_wavenumbers_cm⁻¹": "34 40 42 56 62 69 84 106 118 132 166 172 174 186 204 208 216 240 251 256 277 280 314 329 341 371 394 482 509 527 578 585 601 607 612 640 661 712 932 979 1013 1018 1029 1046 1051 1340 1348 1387 1404 1419 1422 1439 1510 1528 1546 1557 1611 2861 3046 3046 3126 3133 3167 3175 3747 3796 3822 3832 3838", "B3LYP-D4_atoms_Å": "Hf 0.000 0.000 0.000; O -0.748 0.217 -2.041; C -0.720 -0.442 -3.145; C -1.513 0.136 -4.289; O -0.081 -1.511 -3.285; H -1.404 -0.466 -5.198; H -2.575 0.184 -4.000; H -1.181 1.169 -4.479; O -0.586 -1.338 1.734; C -1.637 -1.775 1.157; C -2.571 -2.717 1.842; O -1.858 -1.340 -0.017; H -2.024 -3.367 2.538; H -3.136 -3.308 1.110; H -3.286 -2.113 2.428; O 0.896 -1.860 -0.925; O 1.500 1.296 -1.149; O -1.097 1.540 0.634; O 1.619 0.232 1.205; H 1.573 -0.185 2.077; H 1.540 1.261 -2.119; H -1.944 1.833 0.272; H 0.619 -1.868 -1.902; H 2.413 1.305 -0.819; H 1.860 -1.960 -0.886", "forms_compared_with_outer_waters": {"about": "Each is from its own search, and as DFT left it. Their free energies are by ωB97M-V and the learned potential's vibrations, and are unsure by about 10 kJ/mol. ", "forms": [{"form": "[Hf(C₂H₃O₂)₂(OH)₂(H₂O)₂]", "spin": "singlet", "shape": "pentagonal bipyramidal", "donors": {"carboxyl O of C₂H₃O₂": 3, "H₂O": 2, "OH": 2}, "free_energy_kJ_per_mol": 0}, {"form": "[Hf(C₂H₃O₂)₂(OH)₂(H₂O)₂]", "spin": "singlet", "shape": "octahedral", "donors": {"carboxyl O of C₂H₃O₂": 2, "OH": 2, "H₂O": 2}, "free_energy_kJ_per_mol": 10}, {"form": "[Hf(C₂H₃O₂)₂(OH)₂(H₂O)₃]", "spin": "singlet", "shape": "capped trigonal prismatic", "donors": {"carboxyl O of C₂H₃O₂": 2, "OH": 2, "H₂O": 3}, "free_energy_kJ_per_mol": 16}]}, "its_clusters_with_outer_waters": [{"hydrogen_bonds_given_to_the_outer_waters": 5, "hydrogen_bonds_taken_from_them": 6, "ωB97M-V_charge_on_them_e": -0.01, "B3LYP-D4_bonds_to_the_centre_Å": {"carboxyl O of C₂H₃O₂": [2.165, 2.292, 2.317], "OH": [2.034, 2.045], "H₂O": [2.193, 2.255]}, "ωB97M-V_chemical_potential_less_that_with_no_outer_waters_kJ_per_mol": -16.1}], "the_first_cluster's_B3LYP-D4_atoms_Å": "Hf 0.000 0.000 0.000; O -1.383 0.869 -1.421; C -1.681 0.817 -2.669; C -2.767 1.758 -3.127; O -1.119 0.039 -3.472; H -2.949 1.668 -4.205; H -3.692 1.537 -2.573; H -2.479 2.792 -2.880; O -0.117 -2.002 1.112; C -1.337 -2.216 0.803; C -2.087 -3.382 1.353; O -1.877 -1.358 0.038; H -1.433 -4.262 1.417; H -2.978 -3.595 0.750; H -2.404 -3.122 2.377; O 0.501 -1.159 -1.793; O 0.905 1.920 -0.762; O -0.830 0.981 1.577; O 1.919 -0.107 0.700; H 2.195 -0.686 1.442; H 0.235 2.657 -0.693; H -1.685 1.444 1.427; H -0.014 -0.837 -2.589; H 1.683 2.225 -0.232; H 1.377 -1.581 -2.069; O -4.280 0.031 -0.045; H -3.504 -0.569 0.013; H -4.929 -0.334 0.575; O 4.596 -2.642 0.893; H 4.050 -2.340 1.652; H 4.598 -1.868 0.289; O 0.465 3.295 2.285; H 0.256 3.539 3.199; H 0.021 2.422 2.128; O 3.002 -1.552 2.888; H 2.169 -1.843 3.345; H 3.431 -0.928 3.492; O -0.889 3.861 -0.164; H -0.464 3.948 0.714; H -1.715 3.371 0.035; O 4.112 -0.451 -0.803; H 3.296 -0.208 -0.283; H 4.595 0.373 -0.960; O 2.851 2.441 1.110; H 2.659 1.474 1.144; H 2.151 2.835 1.674; O 3.038 -4.290 -0.627; H 3.571 -5.048 -0.911; H 3.629 -3.767 -0.026; O 2.788 -2.222 -2.439; H 3.378 -1.568 -1.998; H 2.867 -3.030 -1.875; O -3.127 2.369 0.807; H -3.629 1.576 0.490; H -3.692 2.792 1.470; O -0.571 0.234 4.174; H -0.670 0.519 3.228; H 0.038 0.878 4.565; O 0.560 -2.261 3.813; H 0.293 -2.370 2.877; H 0.168 -1.384 4.046"}], "run_times": ["a search by a learned potential (OrbMol-v2, with a cheap continuum), with single points by B3LYP-D4 in C-PCM water in PySCF, 3 runs (3 to 26 atoms): 18 to 398 s each on 8 vCPUs (AMD EPYC, Intel Xeon).", "relaxation of the likeliest forms by B3LYP-D4 in C-PCM water, in PySCF, 3 runs (17 to 26 atoms): 58 to 697 s each on 8 vCPUs (AMD EPYC, Intel Xeon).", "a search by a learned potential (OrbMol-v2, with a cheap continuum), with single points and forces by B3LYP-D4 in C-PCM water in PySCF, 2 runs (26 atoms): 448 to 565 s each on 8 vCPUs (AMD EPYC, Intel Xeon).", "relaxation of the likeliest forms by B3LYP-D4 in C-PCM water, in PySCF, 2 runs (3 to 8 atoms): 17 to 38 s each on 4 vCPUs (AMD EPYC).", "vibrations by B3LYP-D4 in C-PCM water, in PySCF, 2 runs (3 to 8 atoms): 5 to 56 s each on 4 vCPUs (AMD EPYC).", "def2-TZVPD single points in PySCF, in four functionals in SMD water, and in ωB97M-V also in C-PCM and a vacuum, 14 runs (3 to 26 atoms): 11 to 1,690 s each on 4 vCPUs (AMD EPYC, Intel Xeon).", "vibrations by B3LYP-D4 in C-PCM water, in PySCF, 6 runs (17 to 25 atoms): 261 to 848 s each on 16 vCPUs (AMD EPYC, Intel Xeon).", "a search for forms with more bound waters by a learned potential (OrbMol-v2, with a cheap continuum), with single points by B3LYP-D4 in C-PCM water in PySCF, 2 runs (26 to 31 atoms): 134 to 157 s each on 8 vCPUs (AMD EPYC, Intel Xeon).", "a search of outer waters by a learned potential (OrbMol-v2, with a cheap continuum), 9 runs (44 to 64 atoms): 567 to 1,956 s each on 32 vCPUs (AMD EPYC, Intel Xeon).", "relaxation with outer waters by B3LYP-D4 in C-PCM water, in PySCF, 9 runs (44 to 59 atoms): 288 to 1,532 s each on 16 vCPUs (AMD EPYC, Intel Xeon).", "a search of outer waters by a learned potential (OrbMol-v2, with a cheap continuum), with a closed-shell stand-in for the centre, 6 runs (56 to 64 atoms): 927 to 1,809 s each on 32 vCPUs (AMD EPYC, Intel Xeon).", "def2-TZVPD single points in PySCF, in three functionals in SMD water, 6 runs (56 to 64 atoms): 714 to 1,263 s each on 32 vCPUs (AMD EPYC, Intel Xeon).", "vibrations with outer waters by B3LYP-D4 in C-PCM water, in PySCF, 9 runs (44 to 61 atoms): 1,165 to 2,992 s each on 32 vCPUs (AMD EPYC, Intel Xeon).", "def2-TZVPD single points in PySCF, in three functionals in SMD water, 3 runs (44 atoms): 1,020 to 1,484 s each on 8 vCPUs (AMD EPYC, Intel Xeon).", "a search by a learned potential (OrbMol-v2, with a cheap continuum), with single points and forces by B3LYP-D4 in C-PCM water in PySCF (31 atoms): 1,159 s on 16 vCPUs (AMD EPYC).", "relaxation of the likeliest forms by B3LYP-D4 in C-PCM water, in PySCF (28 atoms): 581 s on 16 vCPUs (Intel Xeon).", "relaxation with outer waters by B3LYP-D4 in C-PCM water, in PySCF, 6 runs (61 to 64 atoms): 803 to 1,617 s each on 32 vCPUs (AMD EPYC, Intel Xeon)."]}